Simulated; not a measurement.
{"formula": "RbTlOsCl6", "space_group": "C2", "property": "magnetic ground state among collinear orders", "method": {"name": "r²SCAN+rVV10", "program": "dft", "known_error": "On insulators without a U in our tests, it told rightly whether a magnet has a net moment or is an antiferromagnet in 124 of 135, missed measured ordered moments by 0.4 μB on average, and gave an order to 9 of 22 that really have none. Its competing phases and elements may have used any of our builds. Put on one zero, their energies agreed within 0.13 meV per atom in nine of ten, but about one magnetic run in fifty ended in another state."}, "notes": ["The moments are spins alone, and a site's is that within a sphere whose radius is about 0.4 of its atom's shortest bond. That holds only a third to three quarters of a 4d or 5d ion's spin.", "A label such as Cl3 counts that element's sites, in the structure's order.", "The values with spin–orbit coupling rest on a further run, with no atom moved and the spins started along c. All the others leave it out.", "Without a U, the gap in r²SCAN+rVV10 of a compound with moments on an open d shell can be several times too narrow.", "The magnetic orders were compared without spin–orbit coupling, which is strong on Os, and can change which is lowest."], "caution": "Some of these results are doubtful; see the notes after them.", "structure": {"cell": {"a": 14.49, "b": 11.737, "c": 7.25, "beta": 118.67}, "sites": [["Rb", "2a", 0, 0, 0], ["Rb", "2b", 0, 0.3543, 0.5], ["Tl", "4c", 0.1825, 0.64, 0.1063], ["Os", "4c", 0.237, 0.2732, 0.2993], ["Cl", "4c", 0.1147, 0.4147, 0.2325], ["Cl", "4c", 0.1322, 0.2066, 0.9506], ["Cl", "4c", 0.1448, 0.6273, 0.6333], ["Cl", "4c", 0.1458, 0.1563, 0.4272], ["Cl", "4c", 0.1622, 0.8415, 0.3587], ["Cl", "4c", 0.1755, 0.892, 0.8283]], "relaxed_in": "r²SCAN+rVV10", "starting_structure": "a calculated one from the Alexandria database"}, "values": {"magnetic_order": "antiferromagnetic", "kind_of_order_is_decided_in_this_method": false, "net_moment_μB_per_formula_unit": 0.0, "site_moments_μB": {"Os": [1.13, -1.13], "Cl3": [0.1, -0.1], "Cl1": [0.08, -0.08], "Cl6": [0.04, -0.04]}, "with_spin_orbit": {"sizes_of_spin_moments_μB": {"Os": 1.04}}, "without_it_on_the_same_k_points": {"sizes_of_spin_moments_μB": {"Os": 1.13}}, "list_of_orders_from_another_structure_or_filling": [{"order": "the ground state's order (spins opposed in all of the Os–Os pairs at 6.11 Å and 2/3 at 7.36 Å)", "energy_meV_per_magnetic_atom": -62}, {"order": "spins opposed in half of the Os–Os pairs at 6.11 Å and 2/3 at 7.36 Å", "energy_meV_per_magnetic_atom": -57}, {"order": "spins opposed in none of the Os–Os pairs at 6.11 Å and 2/3 at 7.36 Å", "energy_meV_per_magnetic_atom": -56}, {"order": "spins opposed in all of the Os–Os pairs at 6.11 Å and none at 7.36 Å", "energy_meV_per_magnetic_atom": -0.6}, {"order": "parallel spins", "energy_meV_per_magnetic_atom": 0}]}, "ground_state": {"method": "r²SCAN+rVV10", "program": "dft", "energy_above_hull_meV_per_atom": 95}, "notes_on_the_results": {"notes": ["By their coarse meshes of k-points, the list's energies can be several meV off.", "The crystal's relaxation began in space group P312 with 9 atoms in the primitive cell, and didn't keep that symmetry.", "The magnetic order is undecided, since the orders that were compared may have ended in different structures or states. The values are for the one that ends lowest. Spins are opposed in all of the Os–Os pairs at 6.12 Å and in all at 6.48 Å. The spins form alternating (110) layers, 4.1 to 4.5 Å apart. With its spins parallel, the net moment is 2.00 μB per formula unit, which counts the spin outside the spheres too.", "This is the lowest state found from 13 collinear starts. The list's distances and energies, per Os, are from rougher runs with fewer k-points, on the structure to which parallel spins first relaxed. With the two compared states relaxed and with the full k-points, this state lies 10.0 meV per Os below parallel spins. The list leaves out further rough runs on this state's own structure, in which the closest order of another kind lies 10.4 meV per Os above it. The list leaves out the state without moments, which lies at +264. In the list, the states at −0.6 and 0 are metals.", "Parallel spins gain 330 meV per Os on leaving the crystal's symmetry, under which the electrons share a degenerate level's orbitals equally. That comes from filling some of those orbitals rather than others, together with the distortion, and mostly from the filling if the atoms hardly move. The comparison of the orders allows for it.", "The list is from before parallel spins gained 330 meV per Os, so its differences hold much of that gain, and aren't couplings of the spins."]}}